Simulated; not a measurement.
{"formula": "Zr2C", "space_group": "P-3m1", "property": "electric field gradients and quadrupole couplings", "method": {"name": "r²SCAN", "program": "dft", "known_error": "These runs use the DFT code's usual PAW data, as the ground state did."}, "notes": ["The gradients are for atoms at rest. Vzz is the tensor's principal value of largest size. A coupling is the size of eQVzz/h, for the isotope's tabulated quadrupole moment Q (Stone, IAEA, INDC(NDS)-0833, 2021).", "The gradients are those of the magnetic state, whose order, uneven filling of the orbitals or slight distortion can give a site a gradient or an asymmetry that the structure's symmetry forbids. Where it makes a site's atoms differ, the largest is given. An NQR line leaves out the hyperfine field of that order, which would split it."], "caution": "Some of these results are doubtful; see the notes after them.", "values": {"sites": {"Zr": {"Vzz_1e21_V_per_m2": 1.46, "asymmetry": 0.0, "Vzz_axis": "along c", "isotope": "91Zr", "quadrupole_coupling_size_MHz": 6.2, "highest_NQR_line_MHz": 1.86}, "C": {"Vzz_1e21_V_per_m2": 0.12, "asymmetry": 0.0}}}, "structure": {"cell": {"a": 3.324, "c": 5.458}, "sites": [["Zr", "2d", "1/3", "2/3", 0.2324], ["C", "1a", 0, 0, 0]], "relaxed_in": "r²SCAN", "starting_structure": "a calculated one, made by putting other elements into a structure from the Materials Project or the Crystallography Open Database and relaxing it with the learned potential PET-OMat"}, "ground_state": {"method": "r²SCAN", "program": "dft", "energy_above_hull_meV_per_atom": 45, "magnetic_order": "antiferromagnetic"}, "notes_on_the_results": {"notes": ["At C, a coarser mesh of k-points may change the gradient by up to a quarter, or by 0.04 × 10²¹ V/m² where it is small.", "The remaining notes are on the crystal's structure and ground state.", "The crystal lies 45 meV per atom above another structure of this formula, one built by analogy with a form of Ti₂C, in space group Fd-3m.", "Only some starts reach its moments, and DFT often gives such a metal moments that the real one lacks, so this one's may not be real."]}, "run_times": {"this_property": ["r²SCAN single point with electric field gradients (3 atoms, 24,276 k-points, spin-polarised): 3.1 min on 16 vCPUs (Intel Xeon).", "r²SCAN single point with electric field gradients on a coarser k-mesh as a check (3 atoms, 8,820 k-points, spin-polarised): 4.4 min on 4 vCPUs (Intel Xeon).", "Together these used 68 vCPU-minutes."]}}